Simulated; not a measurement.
{"formula": "FeZn3", "space_group": "P6_3/mmc", "property": "optical response and colour of a metal", "method": {"name": "r²SCAN", "program": "dft", "known_error": "In our tests on 21 metals, its reflectance near 633 nm missed the measured one by 4 percentage points in the median, but by 19 to 28 in copper, TiN and AuAl₂, and in an earlier test by 38 in VN."}, "notes": ["The spectrum is that of independent particles, without local fields or spin–orbit coupling. The free electrons' damping isn't calculated, but taken as 0.1 eV. The transitions between bands are smeared by 0.1 eV, and their lifetimes, which would smooth peaks and dips, are left out.", "A reflectance is a flat surface's at normal incidence, and the colour is that of its mirror reflection in daylight. They and ε are means over polarisations. The film is free-standing and has that mean ε, and the sunlight is AM1.5G. The sphere is far smaller than the wavelength, and a value for a range is a mean over photon energy. The dip is the lowest clear local minimum from 390 to 750 nm, and its place is only rough.", "These are the figures of the magnetic order that is given, and can change much with that order. The plasma energy and colour can be far off if the moments are false. Its magnetic order, with its orbitals, has less symmetry than the structure, and so adds to any difference between polarisations. Domains, or warmth, would average that part out.", "The lowest plasmon is taken as the first energy at which ε₁ rises through zero with an ε₂ under 2, or under 5 if that zero is sharp. The strongest peak of energy loss can lie far higher. Over 8 eV ε₁ often grazes zero, so the plasmon can be many eV wide, and another zero could have counted. Its energy hasn't been tested against measurement.", "The remaining notes are on the crystal's structure and ground state.", "r²SCAN puts the magnetic metals Cr, Fe and Co too low in energy beside many of their compounds, so one that has been made can seem unstable, most of all where that element is among its competing phases.", "r²SCAN can give a metal moments that are too large, or that the real one lacks, and can choose the wrong order."], "caution": "The crystal's structure or ground state is in some doubt; see the notes after the results.", "values": {"unscreened_plasma_energy_of_free_electrons_eV": 3.22, "least_unscreened_plasma_energy_over_polarisations_eV": 2.71, "polarisation_of_plasmon_and_onset": "across c", "lowest_plasmon_eV": 14.34, "interband_onset_eV": null, "reflectance_percent": {"450 nm": 50, "550 nm": 55, "633 nm": 56, "650 nm": 56}, "permittivity_at_633_nm": {"ε1": 0.45, "ε2": 23}, "dip_in_reflectance": {"wavelength_nm": 430, "reflectance_percent": 50}, "interband_ε2": {"0.5 eV": 78, "0.75 eV": 59, "1 eV": 41, "1.25 eV": 38, "1.5 eV": 28, "2 eV": 23, "3 eV": 18, "5 eV": 10}, "colour_CIELAB": {"L*": 79, "a*": 0, "b*": 4, "C*": 4}, "sunlight_absorbed_by_an_opaque_piece_percent": 40, "daylight_through_a_10_nm_film_percent": 21, "width_of_hyperbolic_range_eV": 0.0, "absorption_of_a_small_sphere_in_water_um2_per_um3": {"400 to 700 nm": 13, "700 to 1350 nm": 4.6}, "mean_interband_ε2_from_800_to_2500_nm": 47}, "structure": {"cell": {"a": 5.284, "c": 8.671}, "sites": [["Fe", "2a", 0, 0, 0], ["Fe", "2c", "1/3", "2/3", 0.25], ["Zn", "6g", 0.5, 0, 0], ["Zn", "6h", 0.8361, 0.6722, 0.25]], "relaxed_in": "r²SCAN", "starting_structure": "a calculated one from the Alexandria database"}, "ground_state": {"method": "r²SCAN", "program": "dft", "energy_above_hull_meV_per_atom": 24, "magnetic_order": "ferrimagnetic", "kind_of_order_is_decided_in_this_method": false}, "notes_on_the_results": {"notes": ["The free electrons' plasma energy is 3.22 eV (3.4 across c and 2.7 along c). The plasmon is given for light polarised across c, where the crystal conducts best. That polarisation's ε₁ first rises through zero at 1.09 eV, but with an ε₂ of 37 that is too damped to count as a plasmon. The lowest zero that is sharp, or has little loss, is the plasmon at 14.34 eV.", "For light polarised across c, the ε₂ of the transitions between bands is already over 1 at 0.3 eV, the lowest energy that is looked at, so no onset is given. A clear window, in which it stays under 1 just above the plasmon, is looked for only where the plasmon lies under 5 eV.", "At 633 nm, by axis, ε is 0.73 + 23i across c and −0.11 + 24i along c.", "The absorption of a small sphere of it in water has no strong, clear peak between 0.5 and 5 eV, but rises to 49 μm² per μm³ by 5 eV. The sphere's plasmon needs ε₁ near −3.5 and a small ε₂.", "From 0.31 eV to 1.08 eV, ε₁ is negative for one polarisation and positive for another, and that is the widest of several such stretches. But to count as hyperbolic it has to be larger in size than ε₂ in both, and no such range is 0.05 eV wide. Within that stretch it comes nearest at 0.58 eV, where ε is −15 + 75i across c and 14 + 82i along c.", "The remaining notes are on the crystal's structure and ground state.", "Another structure of this formula, one built by analogy in space group Pm-3m, lies 22 meV per atom below the crystal.", "The magnetic order is undecided, since the lowest states are too close to rank with confidence.", "A non-collinear magnetic order, of which none was calculated, is likely to be lower."]}, "run_times": {"this_property": ["r²SCAN single point with independent-particle optics (16 atoms, 450 k-points, 196 bands, k·p interpolation between the k-points, spin-polarised): 2.1 min on 16 vCPUs (Intel Xeon)."]}}